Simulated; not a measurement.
{"fragment": "SiH2CH3", "formula": "SiCH5", "covered_by": "Ti*, 24 in the cell, or 17.6 a nm²", "face": "C54-TiSi₂(111)", "about": "Part of a network of reactions for the thermal atomic layer deposition of TiSi2 on itself. The slab was cut from the crystal at rev-vdW-DF2's lattice (a = 4.805, b = 8.267, c = 8.541 Å), and is 6.9 Å thick, with its lowest 42% of atoms held and Si outermost. In rev-vdW-DF2 it had the lowest surface energy of 26 endings of 9 low-index faces that aren't polar, each in its smallest cell, at chemical potentials midway between those of the film's equilibria with its two neighbouring solids. In rev-vdW-DF2's tests of this slab with Cl, CO and an adatom, a finer k-mesh than the energies' moved an energy of adsorption by up to 0.01 eV (1.1%), a wider cell (where the site was the same) by 0.006 eV (0.5%), and more held layers by 0.04 eV (3.5%), where the percentages are of those energies' mean size. The film is taken to be this form of the crystal, though it may grow in another, or be amorphous.", "method": "Plane-wave PAW DFT in our DFT code. rev-vdW-DF2 made the structures and vibrations, from starts that learned potentials proposed, and r²SCAN+rVV10, optB88-vdW and RPBE are single points on those structures. optB88-vdW is close kin to rev-vdW-DF2, so their agreement shows little. RPBE has no dispersion, so it binds large fragments too weakly, to the slab and to each other. A star marks what is adsorbed. Energies are electronic, with no zero-point energy unless they say so. PET-MAD ran with D3 dispersion. The slab is Ti24Si48, with its lowest 30 atoms held, in a cell of 1.36 nm² by 25 Å, with a dipole correction. Its k-mesh is 2×2 shifted for structures and 3×3 for energies, which are extrapolated from a Gaussian smearing of 0.2 eV. Each energy had a search for lower electronic states. rev-vdW-DF2's also tested for a magnet, and the other methods have spin only where it found one. In a bond or a structure the slab's atoms are marked (s) and the layer's (l), and z is from the slab's highest atom under the layer alone. Atoms count as bonded within 1.22 times the sum of their covalent radii plus 0.1 Å, and hollows of different stacking aren't told apart. Wavenumbers are with the slab held still, so by the reduced mass the stretch of a bond to one of its atoms is too low, by up to about half where that atom is much the lighter. The layer is held still too, so the stretch of a heavy atom's bond to one of its light atoms can be several times too low. The layer serves as the surface. Its atoms stay near their places in the lowest arrangement found in which all touch the slab, and none of the slab's moves by over about 1.8 Å. Each energy is taken against that layer alone. Whatever the equation names is added to the whole layer. Whether such a layer would form, or last at a process's temperature, isn't tested here.", "the_layer_alone_in_rev-vdW-DF2": {"copies_by_their_bonds": {"Ti to 2 Si": 6, "Ti to 1 Si": 6, "Ti to 4 Si and 2 Ti": 6, "Ti to 3 Si and 1 Ti": 6}, "contacts_of_bonding_length_between_copies": {"Ti–Ti": 78}, "it_rebuilds_the_face": "It moves atoms of the slab by up to about 0.9 Å."}, "known_errors": ["Against 9 binding energies of H, O and small molecules on Ru, Rh and Ir, derived from measurements, the mean absolute error was 0.33 eV (29% of the mean size) in rev-vdW-DF2, 0.49 (43%) in r²SCAN+rVV10, 0.33 (29%) in optB88-vdW and 0.29 (25%) in RPBE. In rev-vdW-DF2, all of them were too strong. RPBE's error is mostly that of NH₃ and two alkanes, which it binds too weakly or not at all. In rev-vdW-DF2, 7 differences between them of over 0.2 eV (0.61 on average) were 25% off, and 100% had the right sign. So rev-vdW-DF2 missed our pass mark (0.2 eV and 25%, with differences under 50% off and 85% right in sign). Trends between faces are barely tested. No measured case had a halogen, a precursor or a large ligand, or was on Mo or a compound.", "That check is of clean faces. Among spectators only two values were checked, water's binding among O on Ru and CO's barrier to burning among O on Rh (with 0.44 of a layer, against the measured 0.5), and the mean absolute error was 0.18 eV (20% of the mean size) in rev-vdW-DF2, 0.33 (37%) in r²SCAN+rVV10, 0.18 (21%) in optB88-vdW and 0.27 (30%) in RPBE. These are too few for a pass.", "A lower arrangement may exist. A fragment that is no step's reactant has seldom had such a start.", "Of 161 random states and tops on covered faces, a search twice as long from another seed found one lower by over 0.1 eV for 29 (18%), by 1.12 eV at most, and only a higher one for 25. It found one for 1 of the 2 that had none.", "In 14 random cases with no spin in the narrower cells, VASP's r²SCAN+rVV10 gave the saddles' heights over their two ends within 0.008 eV of this program's on average (1.0% of their mean size), and 0.04 eV at worst."], "search": "The learned potential PET-MAD relaxed 40 starts, and then 16 changes to the lowest. Another learned potential relaxed the lowest again, with more starts. DFT relaxed 5 of the proposed structures.", "reaction": "CH4(g) + SiH4(g) → SiH2CH3* + 1.5 H2(g)", "its_energy_eV": {"covered": {"rev-vdW-DF2": -1.83, "r²SCAN+rVV10": -1.91, "optB88-vdW": -1.75, "RPBE": -1.05, "range": "0.86 eV, 53% of their mean size (0.16 eV without RPBE)", "signs": "agree"}, "clean": {"rev-vdW-DF2": -0.29, "r²SCAN+rVV10": -0.3, "optB88-vdW": -0.25, "RPBE": 0.34}}, "rise_from_the_clean_face_eV": {"rev-vdW-DF2": -1.54, "r²SCAN+rVV10": -1.61, "optB88-vdW": -1.51, "RPBE": -1.39, "range": "0.22 eV, 15% of their mean size (0.10 eV without RPBE)", "signs": "agree"}, "in_rev-vdW-DF2": {"bonded": "Si to 4 Ti; H to 1 Ti (×2)", "bonded_on_the_clean_face": "Si to 1 Si and 1 Ti; H to 1 Ti", "bonds_to_the_slab_Å": {"Si5–Ti(l)": [2.49, 2.61, 2.62, 2.8], "H6–Ti(l)": [1.97], "H7–Ti(l)": [2.0]}, "own_bonds_Å": {"C1–H2": 1.1, "C1–H3": 1.1, "C1–H4": 1.12, "C1–Si5": 1.93, "Si5–H6": 1.65, "Si5–H7": 1.61}, "bader_charge_e": -1.23, "bader_charges_e": {"C1": -0.72, "H2": 0.02, "H3": 0.04, "H4": -0.06, "Si5": 0.87, "H6": -0.69, "H7": -0.69}, "work_function_eV": {"the_layer_alone": 3.52, "with_it": 3.46}, "moment_of_the_cell_μB": {"the_layer_alone": 4.54, "with_it": 1.84}, "wavenumbers_cm-1": "100 108 159 218 240 263 449 604 619 680 716 1056 1143 1218 1318 1372 1427 1531 2778 2955 3006", "structure_Å": "C1 0.00 0.00 4.82; H2 0.79 -0.67 5.21; H3 -0.36 0.61 5.66; H4 -0.89 -0.61 4.54; Si5 0.68 1.13 3.41; H6 -0.35 2.40 3.59; H7 1.96 1.73 4.19; Ti(l) -0.03 3.02 1.75; Ti(l) 2.88 2.18 2.47; Ti(l) -0.21 -1.35 2.45; Ti(l) 1.08 0.61 1.01"}, "doubts": ["Some of these results are doubtful; see the notes after them."], "notes_on_the_results": {"doubts": ["SiH2CH3* has a moment in r²SCAN+rVV10 that differs from rev-vdW-DF2's by over 2 μB, so that energy may include the slab's own magnetism.", "SiH2CH3* had the program's warning on its electronic state: changed order.", "In rev-vdW-DF2 1 of 5 starts of SiH2CH3* didn't stay as they were. The lowest of those became CH3* + 2 H* + Si*, 2.23 eV below the given state, which may be short-lived."]}, "run_times": ["a search for a fragment's layers with the learned potential PET-MAD (104 atoms): 3,936 s on 16 vCPUs (AMD EPYC).", "anneals by molecular dynamics, and relaxations with a learned potential, and not DFT (96 atoms): 111 s on one shared H100.", "relaxations with a learned potential, and not DFT, 2 runs (96 to 103 atoms): 1 to 22 s each on one shared H100.", "rev-vdW-DF2 relaxation of a slab in our DFT code, 10 runs (96 to 103 atoms): 190 to 1,379 s each on 16 vCPUs (AMD EPYC, Intel Xeon).", "rev-vdW-DF2 single point on a slab in our DFT code, with a search for lower electronic states, 3 runs (96 atoms): 204 to 1,617 s each on 16 vCPUs (AMD EPYC, Intel Xeon).", "a search for a fragment's poses with the learned potential PET-MAD (103 atoms): 545 s on 16 vCPUs (Intel Xeon).", "r²SCAN+rVV10 single point on a slab in our DFT code, with a search for lower electronic states (96 atoms): 794 s on 16 vCPUs (Intel Xeon).", "optB88-vdW single point on a slab in our DFT code, with a search for lower electronic states (96 atoms): 272 s on 16 vCPUs (AMD EPYC).", "RPBE single point on a slab in our DFT code, with a search for lower electronic states (96 atoms): 392 s on 16 vCPUs (Intel Xeon).", "rev-vdW-DF2 single point on a slab in our DFT code, with a search for lower electronic states (103 atoms): 503 s on 32 vCPUs (AMD EPYC).", "rev-vdW-DF2 force constants of an adsorbate by finite differences in our DFT code, 2 runs (103 atoms): 579 to 744 s each on 16 vCPUs (AMD EPYC).", "r²SCAN+rVV10 single point on a slab in our DFT code, with a search for lower electronic states (103 atoms): 465 s on 32 vCPUs (AMD EPYC).", "optB88-vdW single point on a slab in our DFT code, with a search for lower electronic states (103 atoms): 213 s on 32 vCPUs (AMD EPYC).", "RPBE single point on a slab in our DFT code, with a search for lower electronic states (103 atoms): 327 s on 32 vCPUs (Intel Xeon)."]}